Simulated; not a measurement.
{"material": "amorphous SiO₂/largely crystalline HfO₂ with an oxide layer of 75% Sn and 25% Mo", "family": "dipole layers between amorphous silica and largely crystalline hafnia", "design": {"dopant": "Sn", "codopant": "Mo", "share": 25}, "added_cations_1e14_per_cm2": {"Mo": 1.81, "Sn": 5.44}, "method": "Learned potentials made this structure. NEP89 quenched the two films, and PET-MAD relaxed them, and then, with every mass set to 25 u, melted the middle of the stack at 5000 K, held it at 3200 K for 4.5 ps, cooled it to 1400 K in 9 ps and then to 100 K, and relaxed it. r²SCAN at 500 eV (PAW, Γ point, dipole correction) then relaxed it for up to 12 steps, towards 0.12 eV/Å. Atoms tagged 0 stayed where the potentials put them, and those tagged 2 moved as one body. The undoped stacks' and crystalline oxides' values were calculated beforehand in the DFT code, with the same PAW files. A threshold shift is the vacuum step of a blank, which is the same stack with a layer of HfO₂, less this stack's.", "check_against_measurements": "This method missed its check: for six elements, differences between mean shifts were 0.32 V off, where 0.25 was allowed and predicting no change gives 0.44. That supports a large change's direction, and not its size. The other quantities are unchecked. No measured shift was compared for Mo. No measured shift was compared for Sn.", "limits": "There is no silicon channel, gate metal or fixed charge, and the layer was put at the interface by hand. The potentials have no explicit long-range electrostatics. PET-MAD's energies favour large dipoles more than r²SCAN's do, so it probably exaggerates differences between layers. The slab's free faces can set its gap. The melt's height is fixed by an assumed volume for each oxide, which the added thickness mostly repeats.", "note": "This is one small glass. Its step scatters from glass to glass by 0.6 to 1.2 V, depending on the layer, so only the mean of many is a prediction. A state's shares are as the DFT code divides it among the atoms, and another division would give other shares.", "zero_of_the_shifts": "The blank only adds HfO₂ to HfO₂, which should shift nothing, yet its vacuum step lies 0.26 ± 0.05 V from that of the stack with no layer, for an unknown cause. So the zero of these shifts is unsure by about that much, and those from the blank were mostly more negative than the measured ones. This layer's mean shift is negative from the blank and positive from the stack with no layer, so the calculation doesn't show which way it moves a threshold.", "threshold_shift_of_all_cells_V": {"mean": -0.128, "standard_error": 0.074, "cells": 120, "mean_from_the_stack_with_no_layer": 0.146}, "r2SCAN": {"vacuum_step_hafnia_less_silica_eV": -1.691, "slab_gap_eV": 2.378, "highest_filled_state_shares": {"Si": 0.0, "O": 0.95, "Hf": 0.05, "Mo": 0.0, "Sn": 0.0}, "lowest_empty_state_shares": {"Si": 0.0, "O": 0.38, "Hf": 0.05, "Mo": 0.55, "Sn": 0.01}, "threshold_shift_V": 1.07, "largest_force_left_eV_per_angstrom": 0.204, "dopants": {"Mo": {"effective_coordination_number": 4.43, "oxygen_bond_angstrom": 1.81, "share_of_its_oxygens_on_Si": 0.0, "share_of_its_oxygens_on_Hf": 0.7}, "Sn": {"effective_coordination_number": 5.13, "oxygen_bond_angstrom": 2.029, "share_of_its_oxygens_on_Si": 0.44, "share_of_its_oxygens_on_Hf": 0.44}}, "Si_O_Si_bridges": 40, "oxygens_on_one_Si": 16, "O_O_bonds": 0}, "structure_from_the_learned_potentials": {"cell_angstrom": [10.5, 10.5, 30.0], "elements": "Si O O Si Si O O O O Si O O O Si O Si O Si O O O O Si O Si Si Si Si O O Si O O O Si Si Si Si O O O O Si O O O Si O O O O O O O O Si O O O O O O O O O Si O Si O Si O Si O O O Hf O O Hf O Hf Hf Hf O O Hf Hf O Hf O O O Hf O Hf O O O O O Hf Hf O O Hf O Hf O O O O O O Hf Hf O O Hf O O O O O Hf O Hf O O O Hf O Hf O O O Hf Hf O O Hf O O O O O Mo O O Mo Sn O Sn O O O O Sn O O O O Sn Sn O O O Sn O O O", "tags": "01111010111010101101110001110011001101001000010100111111110111100010000121221121212121122221121111212221221111211112212212112222221221121211212111111111111111111111111111", "positions_angstrom": [[6.169, 8.598, 8.607], [0.596, 0.039, 11.764], [9.85, 3.194, 9.789], [9.703, 10.117, 11.055], [7.947, 4.272, 13.344], [3.147, 6.063, 6.848], [3.435, 6.391, 10.936], [7.966, 6.501, 6.104], [5.288, 8.093, 9.859], [7.31, 6.94, 12.222], [7.094, 10.406, 14.748], [3.481, 0.656, 8.267], [7.895, 5.885, 13.257], [1.668, 5.991, 7.538], [5.844, 6.462, 11.778], [1.436, 3.488, 6.239], [9.933, 7.775, 13.55], [1.443, 1.278, 12.33], [7.749, 8.847, 8.798], [8.348, 1.555, 16.668], [5.054, 1.331, 10.272], [1.295, 7.408, 11.768], [9.06, 3.06, 6.584], [9.16, 4.525, 7.229], [2.323, 1.757, 8.455], [10.352, 3.78, 11.216], [4.747, 3.98, 13.292], [1.822, 6.348, 10.648], [2.502, 4.258, 5.226], [5.231, 5.897, 5.448], [8.798, 7.849, 9.55], [6.367, 3.752, 13.243], [0.892, 1.212, 8.977], [1.892, 6.64, 9.018], [4.664, 7.406, 11.193], [6.898, 0.867, 16.138], [6.396, 6.218, 6.592], [0.976, 7.323, 13.375], [6.425, 4.864, 7.529], [9.197, 1.808, 7.618], [8.998, 3.919, 12.136], [5.918, 7.503, 7.447], [6.14, 3.351, 6.952], [2.119, 2.193, 6.903], [5.834, 2.175, 8.021], [2.956, 2.795, 9.572], [3.899, 4.96, 5.875], [4.381, 8.648, 12.217], [10.445, 3.09, 5.644], [4.702, 3.563, 6.203], [1.958, 8.31, 14.271], [3.762, 3.236, 14.51], [0.838, 5.053, 10.895], [0.777, 2.69, 11.956], [4.225, 5.46, 13.697], [3.818, 2.226, 10.859], [4.242, 3.424, 11.849], [9.076, 0.698, 10.022], [7.493, 2.953, 6.069], [1.656, 1.302, 16.77], [8.16, 7.127, 10.866], [9.974, 8.784, 10.141], [2.912, 1.171, 11.669], [9.209, 6.753, 8.435], [0.376, 6.528, 6.617], [5.028, 0.92, 8.686], [8.582, 10.06, 12.185], [9.854, 1.72, 9.1], [5.696, 10.062, 8.186], [9.309, 6.097, 6.987], [1.32, 4.409, 7.598], [2.065, 8.056, 15.895], [7.373, 10.064, 22.957], [7.41, 0.103, 19.469], [2.12, 2.329, 24.722], [5.624, 3.7, 23.247], [5.908, 7.399, 17.785], [6.081, 10.433, 17.174], [3.875, 6.284, 24.35], [4.346, 0.32, 14.439], [2.123, 3.699, 23.249], [2.126, 10.377, 18.508], [9.122, 8.95, 23.25], [2.172, 4.431, 16.814], [5.626, 5.138, 24.773], [7.442, 1.83, 20.66], [0.483, 7.354, 20.575], [7.372, 7.538, 22.765], [0.375, 6.285, 24.35], [0.37, 7.537, 22.765], [9.123, 7.58, 24.723], [2.208, 6.28, 20.093], [9.497, 7.306, 17.34], [5.625, 10.389, 24.772], [3.039, 1.473, 15.226], [0.108, 0.854, 18.677], [5.72, 8.478, 20.879], [9.112, 3.397, 21.117], [2.12, 7.579, 24.725], [5.708, 4.318, 17.741], [2.122, 8.949, 23.251], [7.375, 6.285, 24.349], [3.868, 7.537, 22.766], [8.024, 7.652, 15.87], [0.373, 1.036, 24.347], [0.373, 10.063, 22.959], [9.028, 4.694, 19.476], [4.712, 6.03, 19.782], [2.036, 0.903, 20.421], [9.283, 6.15, 20.915], [0.369, 2.287, 22.763], [8.514, 5.157, 17.453], [5.19, 8.16, 15.192], [7.575, 7.392, 20.68], [5.413, 10.188, 19.046], [9.123, 10.388, 24.773], [3.867, 2.287, 22.764], [3.736, 7.651, 20.607], [0.375, 4.814, 22.96], [2.124, 10.388, 24.774], [9.157, 8.713, 21.143], [5.62, 2.33, 24.718], [3.695, 9.011, 19.153], [1.88, 4.722, 18.726], [2.126, 5.137, 24.775], [3.874, 1.036, 24.348], [9.12, 2.33, 24.719], [3.874, 4.813, 22.96], [5.621, 7.58, 24.721], [9.124, 3.701, 23.247], [2.362, 9.389, 16.742], [7.374, 1.036, 24.346], [3.872, 10.063, 22.96], [2.042, 3.383, 21.152], [2.087, 8.568, 21.252], [5.623, 8.951, 23.249], [3.676, 2.13, 20.543], [7.369, 2.289, 22.763], [0.297, 3.547, 19.105], [0.382, 2.132, 20.618], [9.124, 5.139, 24.773], [9.279, 0.89, 20.869], [7.374, 4.816, 22.957], [1.27, 5.799, 13.934], [8.326, 7.925, 18.929], [6.294, 7.155, 16.142], [0.075, 6.095, 18.741], [0.609, 7.453, 16.32], [5.568, 4.524, 19.456], [8.787, 9.315, 13.989], [8.49, 3.786, 14.78], [7.371, 3.804, 16.427], [3.686, 3.72, 19.244], [10.074, 0.036, 14.78], [7.105, 5.544, 19.942], [7.102, 8.285, 13.186], [9.281, 9.872, 19.371], [0.595, 8.837, 19.209], [3.152, 6.882, 16.189], [5.453, 0.996, 20.646], [9.388, 9.469, 17.316], [5.431, 9.416, 13.679], [2.795, 5.256, 15.092], [7.443, 3.161, 19.15], [6.122, 2.289, 15.929], [6.231, 5.453, 15.658], [10.189, 0.688, 16.605], [3.862, 1.0, 18.651], [5.57, 3.469, 21.045], [1.678, 1.306, 13.926]]}, "structure_after_r2SCAN": {"cell_angstrom": [10.5, 10.5, 30.0], "elements": "Si O O Si Si O O O O Si O O O Si O Si O Si O O O O Si O Si Si Si Si O O Si O O O Si Si Si Si O O O O Si O O O Si O O O O O O O O Si O O O O O O O O O Si O Si O Si O Si O O O Hf O O Hf O Hf Hf Hf O O Hf Hf O Hf O O O Hf O Hf O O O O O Hf Hf O O Hf O Hf O O O O O O Hf Hf O O Hf O O O O O Hf O Hf O O O Hf O Hf O O O Hf Hf O O Hf O O O O O Mo O O Mo Sn O Sn O O O O Sn O O O O Sn Sn O O O Sn O O O", "tags": "01111010111010101101110001110011001101001000010100111111110111100010000121221121212121122221121111212221221111211112212212112222221221121211212111111111111111111111111111", "positions_angstrom": [[6.169, 8.598, 8.607], [0.735, -0.039, 11.722], [9.888, 3.2, 9.739], [9.836, 10.066, 11.015], [8.063, 4.092, 13.245], [3.147, 6.063, 6.848], [3.486, 6.353, 10.897], [7.966, 6.501, 6.104], [5.303, 8.13, 9.884], [7.349, 6.767, 12.13], [7.3, 9.952, 14.766], [3.481, 0.656, 8.267], [7.852, 5.684, 13.183], [1.668, 5.991, 7.538], [5.912, 6.315, 11.6], [1.436, 3.488, 6.239], [10.021, 7.258, 13.682], [1.543, 1.207, 12.341], [7.749, 8.847, 8.798], [8.727, 0.756, 16.744], [5.094, 1.278, 10.264], [1.315, 7.233, 11.813], [9.06, 3.06, 6.584], [9.16, 4.525, 7.229], [2.323, 1.757, 8.455], [10.477, 3.703, 11.158], [4.95, 3.794, 13.158], [1.885, 6.278, 10.622], [2.502, 4.258, 5.226], [5.231, 5.897, 5.448], [8.824, 7.855, 9.529], [6.542, 3.457, 13.123], [0.892, 1.212, 8.977], [1.892, 6.64, 9.018], [4.728, 7.337, 11.178], [7.245, 0.327, 16.205], [6.396, 6.218, 6.592], [1.075, 6.878, 13.397], [6.425, 4.864, 7.529], [9.197, 1.808, 7.618], [9.145, 3.843, 12.079], [5.918, 7.503, 7.447], [6.14, 3.351, 6.952], [2.119, 2.193, 6.903], [5.834, 2.175, 8.021], [2.965, 2.763, 9.584], [3.899, 4.96, 5.875], [4.484, 8.473, 12.331], [10.445, 3.09, 5.644], [4.702, 3.563, 6.203], [2.082, 7.76, 14.359], [4.043, 2.943, 14.324], [0.97, 4.943, 10.829], [0.869, 2.59, 11.892], [4.458, 5.254, 13.644], [3.868, 2.181, 10.83], [4.382, 3.419, 11.697], [9.138, 0.708, 10.096], [7.493, 2.953, 6.069], [1.829, 0.693, 16.726], [8.28, 7.075, 10.856], [10.052, 8.774, 10.042], [3.034, 1.143, 11.729], [9.209, 6.753, 8.435], [0.376, 6.528, 6.617], [5.028, 0.92, 8.686], [8.762, 9.848, 12.172], [9.854, 1.72, 9.1], [5.696, 10.062, 8.186], [9.309, 6.097, 6.987], [1.32, 4.409, 7.598], [2.178, 7.344, 15.933], [7.652, 8.918, 22.946], [7.658, -0.961, 19.453], [2.398, 1.182, 24.712], [5.902, 2.554, 23.237], [6.03, 7.115, 17.922], [6.332, 9.92, 17.176], [4.154, 5.137, 24.339], [4.354, -0.004, 14.659], [2.402, 2.552, 23.239], [2.39, 9.334, 18.714], [9.401, 7.804, 23.239], [2.563, 3.527, 16.553], [5.905, 3.992, 24.763], [7.67, 0.757, 20.651], [0.77, 6.266, 20.53], [7.65, 6.392, 22.755], [0.654, 5.139, 24.339], [0.649, 6.391, 22.755], [9.402, 6.433, 24.712], [2.534, 5.251, 19.884], [9.706, 6.356, 17.31], [5.904, 9.242, 24.762], [3.073, 1.321, 15.29], [0.444, -0.16, 18.745], [5.996, 7.383, 20.955], [9.399, 2.335, 21.064], [2.399, 6.432, 24.714], [5.963, 3.54, 17.748], [2.401, 7.803, 23.241], [7.654, 5.138, 24.338], [4.147, 6.391, 22.756], [8.052, 6.867, 16.017], [0.652, -0.111, 24.337], [0.652, 8.916, 22.949], [9.313, 3.674, 19.443], [5.058, 4.922, 20.051], [2.307, -0.152, 20.565], [9.581, 5.074, 20.866], [0.648, 1.14, 22.753], [8.737, 4.341, 17.448], [5.381, 7.768, 15.214], [7.823, 6.359, 20.671], [5.681, 9.211, 18.914], [9.402, 9.242, 24.763], [4.145, 1.14, 22.753], [4.045, 6.595, 20.601], [0.654, 3.668, 22.95], [2.403, 9.241, 24.763], [9.436, 7.62, 21.133], [5.899, 1.183, 24.708], [3.937, 8.029, 19.212], [2.176, 3.718, 18.571], [2.405, 3.99, 24.764], [4.152, -0.111, 24.337], [9.399, 1.183, 24.708], [4.152, 3.667, 22.949], [5.9, 6.433, 24.711], [9.402, 2.554, 23.237], [2.316, 8.632, 16.856], [7.653, -0.11, 24.336], [4.151, 8.916, 22.949], [2.332, 2.316, 21.153], [2.352, 7.428, 21.238], [5.901, 7.804, 23.238], [3.951, 1.09, 20.541], [7.647, 1.143, 22.752], [0.636, 2.553, 19.075], [0.651, 1.1, 20.606], [9.403, 3.992, 24.763], [9.524, -0.164, 20.841], [7.653, 3.669, 22.947], [1.473, 5.311, 13.771], [8.597, 6.92, 18.912], [6.309, 6.686, 16.247], [0.336, 5.072, 18.656], [0.825, 6.51, 16.276], [5.873, 3.454, 19.483], [8.962, 8.921, 13.866], [8.616, 3.622, 14.682], [7.449, 3.412, 16.255], [3.972, 2.716, 19.177], [10.342, -0.578, 14.765], [7.411, 4.535, 19.902], [7.184, 8.073, 13.128], [9.542, 8.843, 19.368], [0.826, 7.783, 19.227], [3.384, 6.262, 16.188], [5.715, -0.084, 20.604], [9.676, 8.557, 17.299], [5.53, 9.187, 13.819], [3.004, 4.749, 14.941], [7.585, 2.179, 19.206], [6.52, 1.742, 15.86], [6.134, 4.965, 15.803], [10.518, -0.19, 16.658], [4.057, 0.016, 18.688], [5.816, 2.368, 21.059], [1.72, 1.239, 13.946]]}, "run_times": ["melt and quench of 2 cells with the learned potential PET-MAD, 64 runs (170 atoms): 3,435 to 5,877 s each on 4 vCPUs (AMD EPYC, Intel Xeon).", "r²SCAN relaxation, 128 runs (170 atoms): 149 to 1,060 s each on 16 vCPUs (AMD EPYC, Intel Xeon).", "HSE06 single point, 3 runs (170 atoms): 478 to 799 s each on 16 vCPUs (AMD EPYC, Intel Xeon)."]}